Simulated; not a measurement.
{"material": "amorphous Ga₀.₈Si₀.₂O₁.₁₆N₀.₂₉ on monolayer MoTe₂", "family": "amorphous insulators on monolayer channels", "design": {"channel": "MoTe2", "host": "Ga", "guest": "Si", "share": 0.2, "nitrogen": 0.2}, "what": "one periodic stack of amorphous Ga₀.₈Si₀.₂O₁.₁₆N₀.₂₉ and monolayer MoTe₂, with two interfaces", "formula": "Ga56Mo12H8N22O83Si14Te24", "method": "A stack is periodic, with one perfect trigonal prismatic sheet of 12 formula units between the two faces of a film of the insulator. The film was melted and quenched alone by the learned potential PET-MAD, with every mass set to 25 u, and four hydrogens on each face, which extra anions balance (two H₂O in an oxide). Restraints kept it within 21 Å, the anions apart, and each hydrogen on an anion near its face. That potential, with D3's dispersion, laid the sheet on the film and set the stack's height. Then r²SCAN+rVV10 relaxed its atoms for up to about eight steps at Γ, and r²SCAN at one other k-point lined up the sheet and the film's middle by the potentials at their atoms. The insulator's edges are medians over 6 cells of the glass alone, which PET-MAD quenched and r²SCAN relaxed. They are from PBE0 with 1/ε∞ of exact exchange, in one snapshot of PET-MAD's zero-point and 300 K vibrations. The sheet is cut from the 2H crystal, as r²SCAN+rVV10 relaxes that. Its edges are the free sheet's in HSE06, each moved as spin–orbit coupling moves r²SCAN's. The code is our DFT code, but for the crystal, the spin–orbit shifts and the glass's ε∞, which are VASP's.", "check_against_measurements": {"summary": "This method failed its check, against 20 barriers for holes by photoemission on MoS₂ and WS₂ of one or more layers. A change of insulator was 1.31 eV off (root mean square), where 0.5 was allowed and predicting no change gives 1.28. The values were 1.0 eV off, and the worst, one each of TiO₂ and ZnO, 2.5 eV. Three changes of channel on silica were 0.95 eV off, against 0.57. Six conduction edges by internal photoemission were from 0.4 eV too low to 1.4 eV too high. These figures are from before hydrogen was tethered to the anions in the melt. The channel's gap, which the barrier for electrons subtracts, is unchecked, as are the density, the permittivity and the bonds.", "properties": {}}, "caveats": ["The barriers rest on the dipoles of the film's faces, which the potential and the assumed amount of hydrogen set, and the standard errors leave that out. The potential feels no long-range field, and nothing keeps a film unpolarised. So a stack's barriers are for the film's middle, between faces whose own can differ by 2 eV. An insulator that is grown on a sheet may meet it quite differently, and its screening of the sheet's gap isn't included.", "A stack has a gap if r²SCAN gives it over 0.3 eV at its one k-point. The others are averaged in, and the mean is unsound if they are the majority.", "By our own rule, a cell is partly crystallised if its cations' strongest Bragg peak is over half a perfect crystal's. Glassy ones have 0.15 to 0.4 of it, and some lie between.", "The hybrid's gaps of these glasses can miss those of real films by about 2 eV either way. Silica's is 9.9 eV against a measured 8.9 (Afanas'ev and Stesmans, 2000).", "The quick quench leaves defects in some films, such as molecules of water, or silicon with under four anions."], "this_stack": {"electron_barrier_ev": -0.32, "hole_barrier_ev": 3.302, "r2scan_gap_at_one_k_point_ev": 1.064}, "mean_of_all_stacks": {"electron_barrier_ev": -0.237, "hole_barrier_ev": 3.215, "percent_with_a_gap": 93.75}, "partly_crystallised": false, "strongest_bragg_peak_of_the_cations": 0.178, "closest_pair_across_without_hydrogen": {"atoms": "Te–O", "angstrom": 2.96}, "hydrogens_on_no_anion": 0, "oxygens_with_two_or_more_hydrogens": 0, "silicons_with_under_four_anions": 0, "quench_ps": 15.3, "structure_from_learned_potential": {"lattice_angstrom": [[12.271, 0.0, 0.0], [-6.135, 10.627, 0.0], [0.0, 0.0, 27.202]], "sites_fractional": [["Mo", 0.17, 0.6694, 0.073], ["Te", 0.8368, 0.3356, 0.0061], ["Te", 0.8378, 0.3354, 0.1367], ["Mo", 0.3367, 0.0027, 0.0733], ["Te", 0.0046, 0.6702, 0.0064], ["Te", 0.003, 0.6703, 0.1382], ["Mo", 0.171, 0.1698, 0.0726], ["Te", 0.8377, 0.8365, 0.0064], ["Te", 0.8374, 0.8361, 0.1385], ["Mo", 0.3373, 0.504, 0.0727], ["Te", 0.0049, 0.1687, 0.0058], ["Te", 0.0045, 0.1706, 0.1385], ["Mo", 0.5026, 0.8354, 0.0732], ["Te", 0.1715, 0.504, 0.0062], ["Te", 0.1691, 0.502, 0.1387], ["Mo", 0.5045, 0.3383, 0.0731], ["Te", 0.1723, 0.004, 0.0062], ["Te", 0.17, 0.0029, 0.1389], ["Mo", 0.6701, 0.6698, 0.0724], ["Te", 0.3376, 0.3373, 0.0069], ["Te", 0.3373, 0.3372, 0.1388], ["Mo", 0.8388, 0.0036, 0.0727], ["Te", 0.5031, 0.6699, 0.0064], ["Te", 0.504, 0.6694, 0.139], ["Mo", 0.6703, 0.1688, 0.0723], ["Te", 0.3357, 0.8354, 0.0075], ["Te", 0.3359, 0.8354, 0.1395], ["Mo", 0.8369, 0.5034, 0.072], ["Te", 0.5031, 0.1704, 0.0077], ["Te", 0.505, 0.1706, 0.1387], ["Mo", 0.005, 0.8376, 0.0722], ["Te", 0.6697, 0.5027, 0.0063], ["Te", 0.6722, 0.5048, 0.1386], ["Mo", 0.0049, 0.3356, 0.0715], ["Te", 0.6711, 0.0014, 0.0073], ["Te", 0.6708, 0.0029, 0.1385], ["O", 0.4059, 0.7513, 0.3082], ["O", 0.0868, 0.7502, 0.801], ["O", 0.6016, 0.7055, 0.2608], ["O", 0.3265, 0.9102, 0.8444], ["O", 0.0697, 0.967, 0.5257], ["O", 0.4692, 0.2418, 0.5687], ["Si", 0.4709, 0.9637, 0.8564], ["O", 0.1005, 0.1612, 0.8608], ["Ga", 0.7186, 0.8343, 0.4921], ["O", 0.8495, 0.6207, 0.8175], ["Ga", 0.6666, 0.4822, 0.355], ["Ga", 0.4697, 0.3444, 0.8642], ["O", 0.8331, 0.241, 0.335], ["Ga", 0.3653, 0.1174, 0.7388], ["O", 0.5302, 0.0634, 0.6236], ["Ga", 0.0216, 0.6246, 0.588], ["Ga", 0.0159, 0.908, 0.591], ["N", 0.3385, 0.5063, 0.4266], ["O", 0.1787, 0.9794, 0.3019], ["O", 0.8414, 0.486, 0.2202], ["O", 0.0374, 0.7747, 0.5679], ["O", 0.4786, 0.8077, 0.7478], ["N", 0.0502, 0.3392, 0.74], ["Ga", 0.6557, 0.8234, 0.3918], ["Ga", 0.7416, 0.4356, 0.6198], ["Ga", 0.1545, 0.1543, 0.6765], ["N", 0.3652, 0.5512, 0.6121], ["O", 0.783, 0.5937, 0.6968], ["O", 0.3571, 0.3449, 0.8178], ["O", 0.9857, 0.822, 0.3698], ["O", 0.6105, 0.1169, 0.5143], ["O", 0.9008, 0.7595, 0.2671], ["O", 0.1384, 0.1825, 0.7502], ["Ga", 0.2412, 0.4555, 0.3651], ["Ga", 0.9345, 0.9224, 0.679], ["Si", 0.8783, 0.1059, 0.5472], ["O", 0.4333, 0.6625, 0.523], ["O", 0.377, 0.1945, 0.3176], ["O", 0.2314, 0.2281, 0.4848], ["N", 0.5961, 0.5303, 0.7626], ["Ga", 0.7099, 0.6808, 0.7243], ["O", 0.5882, 0.5984, 0.4572], ["N", 0.9485, 0.6944, 0.4647], ["O", 0.7977, 0.2165, 0.6744], ["O", 0.1895, 0.5505, 0.684], ["O", 0.7913, 0.8375, 0.4314], ["Ga", 0.7817, 0.9426, 0.7588], ["O", 0.4326, 0.8892, 0.5545], ["O", 0.8798, 0.3983, 0.4331], ["Ga", 0.4747, 0.6452, 0.3038], ["Ga", 0.3581, 0.2669, 0.529], ["O", 0.9316, 0.0863, 0.3629], ["N", 0.0527, 0.2711, 0.4395], ["Ga", 0.0612, 0.553, 0.3161], ["O", 0.5703, 0.0895, 0.8277], ["O", 0.5088, 0.2596, 0.7598], ["N", 0.6756, 0.4258, 0.4879], ["Ga", 0.216, 0.3714, 0.468], ["Ga", 0.0605, 0.0924, 0.494], ["O", 0.5073, 0.8551, 0.8453], ["O", 0.5379, 0.6569, 0.3709], ["Ga", 0.6297, 0.5451, 0.5179], ["O", 0.761, 0.2902, 0.7602], ["Ga", 0.3558, 0.034, 0.4474], ["N", 0.3004, 0.9401, 0.7288], ["Ga", 0.8122, 0.3558, 0.3685], ["N", 0.1943, 0.6632, 0.5805], ["O", 0.7778, 0.8443, 0.3396], ["O", 0.0535, 0.0528, 0.425], ["Ga", 0.7214, 0.702, 0.6074], ["O", 0.0286, 0.1556, 0.5585], ["Ga", 0.9466, 0.3991, 0.764], ["O", 0.7046, 0.557, 0.2958], ["O", 0.1762, 0.3183, 0.6604], ["O", 0.0405, 0.3814, 0.5961], ["O", 0.6617, 0.329, 0.6803], ["Si", 0.4907, 0.5414, 0.4134], ["O", 0.0662, 0.6762, 0.3837], ["Ga", 0.3622, 0.3221, 0.3396], ["Ga", 0.5885, 0.4043, 0.7176], ["O", 0.2283, 0.6541, 0.4799], ["Ga", 0.2265, 0.8989, 0.7944], ["O", 0.059, 0.6845, 0.2823], ["N", 0.4274, 0.8229, 0.6545], ["O", 0.2728, 0.0381, 0.3935], ["O", 0.8867, 0.4807, 0.3222], ["N", 0.9629, 0.0967, 0.6879], ["O", 0.2576, 0.0711, 0.7944], ["Ga", 0.6093, 0.271, 0.5268], ["Ga", 0.8648, 0.5148, 0.4798], ["Si", 0.3768, 0.5316, 0.5512], ["Ga", 0.6075, 0.0149, 0.4625], ["O", 0.9472, 0.552, 0.74], ["Si", 0.181, 0.4226, 0.7017], ["O", 0.5738, 0.5246, 0.8731], ["O", 0.3766, 0.212, 0.9022], ["N", 0.3487, 0.4666, 0.3109], ["O", 0.4508, 0.4519, 0.5351], ["O", 0.7042, 0.9544, 0.7002], ["Si", 0.3072, 0.0462, 0.3351], ["N", 0.9115, 0.53, 0.6376], ["O", 0.2829, 0.9137, 0.6191], ["Ga", 0.1866, 0.9007, 0.6725], ["Ga", 0.131, 0.5193, 0.5373], ["Ga", 0.9137, 0.9208, 0.385], ["O", 0.489, 0.9976, 0.9153], ["Ga", 0.6618, 0.1225, 0.5817], ["O", 0.5018, 0.4112, 0.6619], ["N", 0.9672, 0.5055, 0.5305], ["Ga", 0.4159, 0.7032, 0.4599], ["Ga", 0.8941, 0.3548, 0.5684], ["Si", 0.418, 0.9244, 0.6107], ["Ga", 0.2076, 0.1836, 0.8127], ["O", 0.8069, 0.5843, 0.3911], ["O", 0.6944, 0.7146, 0.5385], ["O", 0.6883, 0.5388, 0.589], ["Ga", 0.4408, 0.9216, 0.7153], ["O", 0.3896, 0.9778, 0.3246], ["Ga", 0.0521, 0.8236, 0.3037], ["O", 0.8478, 0.8409, 0.7361], ["Ga", 0.8205, 0.0836, 0.6569], ["O", 0.6502, 0.3276, 0.3769], ["N", 0.4994, 0.4181, 0.3866], ["N", 0.1035, 0.9894, 0.653], ["O", 0.8579, 0.0019, 0.5056], ["O", 0.3252, 0.1835, 0.6851], ["N", 0.8582, 0.8549, 0.6191], ["Si", 0.6913, 0.2207, 0.7054], ["O", 0.0965, 0.4554, 0.2746], ["Ga", 0.29, 0.6491, 0.6327], ["Ga", 0.4528, 0.9033, 0.3634], ["Si", 0.0025, 0.1802, 0.7424], ["Ga", 0.5646, 0.8085, 0.6791], ["Ga", 0.277, 0.7872, 0.5298], ["Si", 0.948, 0.6937, 0.403], ["Ga", 0.4505, 0.5292, 0.6623], ["O", 0.4462, 0.2042, 0.4736], ["O", 0.1407, 0.5233, 0.3709], ["O", 0.977, 0.4914, 0.8207], ["N", 0.7717, 0.0609, 0.5918], ["Ga", 0.9016, 0.2662, 0.4539], ["O", 0.1892, 0.2709, 0.3649], ["Si", 0.9704, 0.612, 0.7993], ["O", 0.8782, 0.2282, 0.5204], ["N", 0.6073, 0.6831, 0.67], ["Si", 0.9254, 0.6132, 0.6881], ["Ga", 0.4033, 0.2622, 0.6271], ["O", 0.0398, 0.7538, 0.6858], ["O", 0.6652, 0.8109, 0.7945], ["Ga", 0.6195, 0.2388, 0.8024], ["O", 0.4823, 0.0095, 0.4231], ["Ga", 0.8677, 0.585, 0.2732], ["Ga", 0.7451, 0.7318, 0.2895], ["O", 0.2429, 0.8934, 0.4888], ["Si", 0.5191, 0.7736, 0.8014], ["Ga", 0.7759, 0.0926, 0.3628], ["O", 0.3592, 0.7587, 0.403], ["O", 0.2692, 0.2505, 0.5899], ["O", 0.626, 0.3615, 0.8442], ["Ga", 0.0665, 0.8233, 0.5017], ["O", 0.6251, 0.9424, 0.3568], ["Ga", 0.6845, 0.528, 0.821], ["N", 0.2222, 0.4319, 0.5317], ["O", 0.8929, 0.0993, 0.7827], ["O", 0.3329, 0.4699, 0.7216], ["O", 0.4385, 0.6249, 0.8144], ["O", 0.7618, 0.1227, 0.4298], ["Ga", 0.1488, 0.315, 0.5888], ["Si", 0.0595, 0.1757, 0.396], ["N", 0.7248, 0.3015, 0.5801], ["Ga", 0.563, 0.3363, 0.4328], ["Ga", 0.1885, 0.6607, 0.414], ["N", 0.5882, 0.8487, 0.4577], ["O", 0.5673, 0.092, 0.7221], ["Ga", 0.4244, 0.4923, 0.7794], ["H", 0.4141, 0.792, 0.2769], ["H", 0.2892, 0.438, 0.2813], ["H", 0.0261, 0.3707, 0.2778], ["H", 0.8739, 0.4325, 0.2306], ["H", 0.5333, 0.5743, 0.8666], ["H", 0.5748, 0.0333, 0.9262], ["H", 0.4132, 0.1585, 0.9059], ["H", 0.0173, 0.13, 0.8473]]}, "structure_after_r2scan": {"lattice_angstrom": [[12.271, 0.0, 0.0], [-6.135, 10.627, 0.0], [0.0, 0.0, 27.202]], "sites_fractional": [["Mo", 0.1499, 0.6501, 0.0749], ["Te", 0.8177, 0.3177, 0.0079], ["Te", 0.8179, 0.3162, 0.1388], ["Mo", 0.3169, 0.9848, 0.0749], ["Te", 0.9848, 0.6517, 0.0082], ["Te", 0.9838, 0.6527, 0.1399], ["Mo", 0.1514, 0.1509, 0.0745], ["Te", 0.818, 0.8181, 0.0083], ["Te", 0.8179, 0.8181, 0.1404], ["Mo", 0.3173, 0.4861, 0.0747], ["Te", 0.9859, 0.1508, 0.0077], ["Te", 0.9854, 0.1518, 0.1406], ["Mo", 0.4839, 0.8172, 0.0748], ["Te", 0.1514, 0.4854, 0.008], ["Te", 0.1495, 0.4835, 0.1409], ["Mo", 0.4854, 0.3202, 0.0751], ["Te", 0.1524, 0.9856, 0.0078], ["Te", 0.1508, 0.9847, 0.1411], ["Mo", 0.65, 0.6513, 0.0744], ["Te", 0.3184, 0.3199, 0.0089], ["Te", 0.3176, 0.319, 0.1408], ["Mo", 0.8194, 0.9855, 0.0745], ["Te", 0.4837, 0.6515, 0.0081], ["Te", 0.4838, 0.6512, 0.1411], ["Mo", 0.6504, 0.1502, 0.074], ["Te", 0.3157, 0.8166, 0.0092], ["Te", 0.3172, 0.8175, 0.141], ["Mo", 0.8173, 0.4851, 0.0741], ["Te", 0.4836, 0.153, 0.0095], ["Te", 0.4852, 0.1521, 0.1409], ["Mo", 0.9858, 0.8197, 0.0741], ["Te", 0.6505, 0.485, 0.0082], ["Te", 0.6522, 0.4866, 0.1409], ["Mo", 0.9857, 0.3171, 0.0736], ["Te", 0.6523, 0.9837, 0.0094], ["Te", 0.6515, 0.9847, 0.1407], ["O", 0.407, 0.7483, 0.3096], ["O", 0.0892, 0.7545, 0.8007], ["O", 0.6089, 0.7111, 0.2602], ["O", 0.3444, 0.9081, 0.833], ["O", 0.0713, 0.9761, 0.5226], ["O", 0.4723, 0.2459, 0.5683], ["Si", 0.4824, 0.966, 0.8545], ["O", 0.104, 0.1612, 0.8601], ["Ga", 0.7241, 0.8397, 0.4913], ["O", 0.8505, 0.6257, 0.8142], ["Ga", 0.6714, 0.4871, 0.3555], ["Ga", 0.473, 0.349, 0.8652], ["O", 0.8256, 0.2384, 0.3335], ["Ga", 0.3681, 0.1208, 0.7378], ["O", 0.5351, 0.0689, 0.6234], ["Ga", 0.0245, 0.6318, 0.5866], ["Ga", 0.0206, 0.9171, 0.5884], ["N", 0.341, 0.5127, 0.4234], ["O", 0.1819, 0.9828, 0.3025], ["O", 0.8316, 0.4738, 0.2235], ["O", 0.0439, 0.7837, 0.566], ["O", 0.4826, 0.8107, 0.7462], ["N", 0.0541, 0.3434, 0.7397], ["Ga", 0.6616, 0.8268, 0.3911], ["Ga", 0.7435, 0.4396, 0.62], ["Ga", 0.1579, 0.1598, 0.6756], ["N", 0.3691, 0.5553, 0.6113], ["O", 0.787, 0.5995, 0.6963], ["O", 0.3614, 0.3479, 0.8172], ["O", 0.9876, 0.8224, 0.3679], ["O", 0.6161, 0.1219, 0.5141], ["O", 0.9069, 0.761, 0.2655], ["O", 0.1437, 0.1871, 0.7497], ["Ga", 0.2359, 0.4602, 0.3567], ["Ga", 0.9394, 0.9261, 0.6773], ["Si", 0.882, 0.1107, 0.5472], ["O", 0.438, 0.6665, 0.5222], ["O", 0.3801, 0.1968, 0.3197], ["O", 0.2393, 0.2355, 0.483], ["N", 0.598, 0.5324, 0.7619], ["Ga", 0.7125, 0.6853, 0.7248], ["O", 0.5895, 0.6025, 0.4567], ["N", 0.9578, 0.7, 0.464], ["O", 0.8015, 0.2211, 0.6749], ["O", 0.1944, 0.5555, 0.6835], ["O", 0.7975, 0.8419, 0.4307], ["Ga", 0.7892, 0.9452, 0.7576], ["O", 0.4388, 0.8935, 0.5539], ["O", 0.8804, 0.3974, 0.4332], ["Ga", 0.4827, 0.6486, 0.303], ["Ga", 0.3617, 0.2718, 0.5287], ["O", 0.9342, 0.0916, 0.3619], ["N", 0.0535, 0.2614, 0.4433], ["Ga", 0.0637, 0.5612, 0.3248], ["O", 0.5844, 0.1001, 0.8314], ["O", 0.5124, 0.2613, 0.7593], ["N", 0.6797, 0.4308, 0.4877], ["Ga", 0.223, 0.379, 0.4654], ["Ga", 0.0647, 0.105, 0.4908], ["O", 0.5314, 0.8664, 0.8427], ["O", 0.5442, 0.6615, 0.3702], ["Ga", 0.6338, 0.5503, 0.5169], ["O", 0.7639, 0.2955, 0.7602], ["Ga", 0.3627, 0.0389, 0.4475], ["N", 0.3024, 0.9446, 0.7257], ["Ga", 0.8116, 0.3541, 0.3687], ["N", 0.1972, 0.6681, 0.5808], ["O", 0.7838, 0.8487, 0.3384], ["O", 0.0599, 0.0547, 0.4217], ["Ga", 0.725, 0.7062, 0.6071], ["O", 0.0325, 0.1609, 0.558], ["Ga", 0.9492, 0.4028, 0.7632], ["O", 0.7126, 0.5633, 0.2971], ["O", 0.1789, 0.3235, 0.6595], ["O", 0.0457, 0.3878, 0.5951], ["O", 0.6652, 0.3325, 0.6804], ["Si", 0.4925, 0.5455, 0.4125], ["O", 0.0726, 0.6814, 0.3834], ["Ga", 0.3678, 0.3268, 0.3405], ["Ga", 0.5902, 0.4067, 0.7176], ["O", 0.2336, 0.6618, 0.4822], ["Ga", 0.2293, 0.9012, 0.7914], ["O", 0.0623, 0.6837, 0.284], ["N", 0.4318, 0.828, 0.6538], ["O", 0.2751, 0.0364, 0.3943], ["O", 0.8905, 0.4819, 0.324], ["N", 0.9682, 0.1011, 0.6874], ["O", 0.2597, 0.0721, 0.7929], ["Ga", 0.6126, 0.2756, 0.5266], ["Ga", 0.8683, 0.5188, 0.4789], ["Si", 0.3808, 0.5358, 0.5504], ["Ga", 0.6122, 0.0181, 0.4627], ["O", 0.9531, 0.5579, 0.7383], ["Si", 0.1852, 0.4272, 0.7014], ["O", 0.5768, 0.5291, 0.8727], ["O", 0.371, 0.2093, 0.8969], ["N", 0.3602, 0.4691, 0.3095], ["O", 0.4551, 0.4564, 0.5344], ["O", 0.7102, 0.9585, 0.6997], ["Si", 0.31, 0.0478, 0.3358], ["N", 0.9145, 0.5365, 0.6362], ["O", 0.2881, 0.9184, 0.6166], ["Ga", 0.1907, 0.9067, 0.6696], ["Ga", 0.1364, 0.5255, 0.5373], ["Ga", 0.9188, 0.9236, 0.3835], ["O", 0.4758, 0.9805, 0.9136], ["Ga", 0.6671, 0.1287, 0.5816], ["O", 0.5057, 0.4154, 0.6615], ["N", 0.9716, 0.5113, 0.5298], ["Ga", 0.4216, 0.7067, 0.4591], ["Ga", 0.8983, 0.362, 0.5685], ["Si", 0.4242, 0.9299, 0.61], ["Ga", 0.2128, 0.1861, 0.8126], ["O", 0.811, 0.5854, 0.3929], ["O", 0.7015, 0.7201, 0.5375], ["O", 0.6908, 0.5428, 0.5884], ["Ga", 0.4428, 0.9246, 0.7149], ["O", 0.3916, 0.9787, 0.3247], ["Ga", 0.0571, 0.8264, 0.3013], ["O", 0.856, 0.8453, 0.7346], ["Ga", 0.825, 0.089, 0.6572], ["O", 0.6521, 0.3307, 0.377], ["N", 0.5038, 0.4225, 0.3871], ["N", 0.1086, 0.9965, 0.6505], ["O", 0.8595, 0.0078, 0.5049], ["O", 0.3284, 0.1882, 0.6843], ["N", 0.863, 0.8593, 0.6176], ["Si", 0.6942, 0.2242, 0.7059], ["O", 0.1336, 0.472, 0.2931], ["Ga", 0.2944, 0.6541, 0.6322], ["Ga", 0.4566, 0.9065, 0.3637], ["Si", 0.0076, 0.1844, 0.7421], ["Ga", 0.5691, 0.8136, 0.679], ["Ga", 0.2802, 0.7949, 0.5314], ["Si", 0.9523, 0.6978, 0.4025], ["Ga", 0.4548, 0.534, 0.6619], ["O", 0.4526, 0.2085, 0.4732], ["O", 0.1374, 0.5214, 0.3802], ["O", 0.9776, 0.4955, 0.8196], ["N", 0.7762, 0.0662, 0.5922], ["Ga", 0.9047, 0.267, 0.4542], ["O", 0.1901, 0.2774, 0.3637], ["Si", 0.9723, 0.6164, 0.7978], ["O", 0.8819, 0.2338, 0.5209], ["N", 0.6115, 0.6878, 0.6696], ["Si", 0.929, 0.6196, 0.6871], ["Ga", 0.4066, 0.2672, 0.6266], ["O", 0.0429, 0.761, 0.6843], ["O", 0.6679, 0.8032, 0.788], ["Ga", 0.6228, 0.2433, 0.8034], ["O", 0.4894, 0.0156, 0.4228], ["Ga", 0.8739, 0.5856, 0.2725], ["Ga", 0.7526, 0.7365, 0.2878], ["O", 0.2501, 0.902, 0.4895], ["Si", 0.5254, 0.7756, 0.7991], ["Ga", 0.7771, 0.093, 0.3619], ["O", 0.3619, 0.766, 0.4044], ["O", 0.2736, 0.2571, 0.5892], ["O", 0.6287, 0.3676, 0.8435], ["Ga", 0.0731, 0.8339, 0.4999], ["O", 0.6268, 0.9429, 0.3565], ["Ga", 0.6861, 0.5327, 0.8207], ["N", 0.2266, 0.4366, 0.5303], ["O", 0.8975, 0.1014, 0.782], ["O", 0.3369, 0.474, 0.7209], ["O", 0.441, 0.6283, 0.813], ["O", 0.7655, 0.1247, 0.4292], ["Ga", 0.1523, 0.3203, 0.5877], ["Si", 0.0626, 0.1778, 0.3947], ["N", 0.7284, 0.307, 0.5798], ["Ga", 0.5674, 0.3418, 0.4327], ["Ga", 0.193, 0.6668, 0.4174], ["N", 0.5931, 0.8523, 0.4569], ["O", 0.5715, 0.094, 0.7225], ["Ga", 0.4273, 0.4943, 0.7792], ["H", 0.3984, 0.7794, 0.278], ["H", 0.3113, 0.4402, 0.2773], ["H", 0.0754, 0.4032, 0.2725], ["H", 0.8068, 0.394, 0.2392], ["H", 0.5371, 0.5804, 0.8693], ["H", 0.5509, 0.9983, 0.9316], ["H", 0.4103, 0.166, 0.912], ["H", 0.0202, 0.131, 0.8475]]}, "definitions": "The barrier for holes is the channel's valence edge less the insulator's, and that for electrons is the insulator's conduction edge less the channel's. By our own rule, the glass's valence edge passes over one filled level for every 20 anions, which in oxides usually puts it 0.2 to 0.7 eV under the highest, and with nitrogen can put it further. Its conduction edge passes over up to as many empty levels that are spread over fewer than ten atoms.", "run_times": ["r²SCAN and HSE06 on the channel in our DFT code, 2 runs (3 to 12 atoms): 17 to 235 s each on 16 vCPUs (AMD EPYC, Intel Xeon).", "melt, quench and vibrations of the glass with PET-MAD, 6 runs (125 atoms): 1,916 to 2,799 s each on 4 vCPUs (AMD EPYC).", "r²SCAN relaxation of the glass in our DFT code, 6 runs (125 atoms): 270 to 774 s each on 16 vCPUs (AMD EPYC, Intel Xeon).", "levels of the glass in our DFT code, once with HSE06 and twice with dielectric-dependent PBE0, 6 runs (125 atoms): 382 to 780 s each on 16 vCPUs (AMD EPYC).", "melt and quench of the film with PET-MAD, 16 runs (183 atoms): 1,636 to 3,829 s each on 4 vCPUs (AMD EPYC, Intel Xeon).", "relaxation of the sheet on the film with PET-MAD and D3, 16 runs (219 atoms): 461 to 968 s each on 4 vCPUs (AMD EPYC, Intel Xeon).", "r²SCAN+rVV10 relaxation of the stack in our DFT code, 16 runs (219 atoms): 124 to 299 s each on 16 vCPUs (AMD EPYC, Intel Xeon)."]}